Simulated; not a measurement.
{"formula": "Mo3Sn", "space_group": "Pm-3n", "property": "orbital make-up of the electronic states", "method": {"name": "r²SCAN, with Löwdin's projections of the states", "program": "our DFT code", "known_error": "In our tests on 61 crystals, our DFT code and VASP agreed within 0.05 eV on a centre and 1 point on a share nine times in ten, but another choice of orbitals often changes a share by 10 to 60% of itself, and typically moves a centre by 0.1 eV, or by 0.3 for an early metal's d and 0.7 for a metal's p."}, "notes": ["Our DFT code projects the states on free atoms' orbitals, made orthogonal by Löwdin's method, and our own script averages over energy, so counts and shares are approximate.", "A shell's centre is the mean energy of the middle 80% of its filled states, over all its element's atoms, and its marks are the means around their 10% and 90% points. Its count includes its share of the bonds, so a formally empty shell has one too.", "Energies are from the Fermi level, and states are counted down to −17 eV. A shell may have gaps between its marks, so its centre is a mean and needn't be a level. Weight in a distant band can pull a mark far out, and the centre too.", "Densities of states are of both spins, and are converged to about 5%, except beside narrow peaks and in dips. Those at the Fermi level are averaged over about 0.1 eV, so beside a steep edge they take in its tail.", "The rest of the states lies in shells that aren't named, such as most elements' outer s, or in no orbital, as between the atoms. Most metals' empty p shells aren't projected on, so their neighbours' counts and shares take in part of that weight.", "These states are calculated without spin–orbit coupling, which would split Sn 5p.", "The remaining notes are on the crystal's structure and ground state.", "r²SCAN puts grey tin, the reference for Sn, about 0.1 eV per atom too far below white tin, the metal (against the real difference in Mehl et al., arXiv:2010.07168). So a metal's formation energy can be about 0.1 eV too high for each Sn atom, as our fit to measured intermetallics also finds, with a wide scatter. That changes its energy above the hull only where elemental Sn is a competing phase."], "structure": {"cell": {"a": 5.093}, "sites": [["Mo", "6c", 0.25, 0, 0.5], ["Sn", "2a", 0, 0, 0]], "relaxed_in": "r²SCAN", "starting_structure": "a calculated one from the Materials Project"}, "values": {"filled_shells": {"Mo 4d": {"electrons_per_atom": 5.3, "centre_eV": -2.81, "lower_mark_eV": -5.1, "upper_mark_eV": -0.9}, "Sn 5s": {"electrons_per_atom": 1.2, "centre_eV": -9.24, "lower_mark_eV": -10.0, "upper_mark_eV": -6.1}, "Sn 5p": {"electrons_per_atom": 2.8, "centre_eV": -4.22, "lower_mark_eV": -5.9, "upper_mark_eV": -1.7}}, "states_at_the_fermi_level_per_eV_per_atom": 0.55, "mean_states_per_eV_per_atom_in_ranges_from_the_fermi_level": {"−1.5 to 0 eV": 0.61, "−0.3 to 0 eV": 0.56, "0 to 0.3 eV": 0.57, "0 to 1.5 eV": 0.85}, "shares_at_the_fermi_level_percent": {"Mo 4d": 91, "Sn 5p": 4, "the rest": 4}, "states_at_the_fermi_level_per_eV_per_atom_of_its_element": {"Mo 4d": 0.68, "Sn 5s": 0.007, "Sn 5p": 0.094}}, "ground_state": {"method": "r²SCAN", "program": "our DFT code", "energy_above_hull_meV_per_atom": 55, "magnetic_order": "none"}, "notes_on_the_results": {"notes": ["Within 1.5 eV of the Fermi level the density of states, per eV and atom and averaged over about 0.1 eV, is highest (1.83) at −1.45 eV. It stays above half of that from −2.12 to −1.27 eV. Within 1.5 eV of the Fermi level it is lowest (0.27) at −1.00 eV."]}, "run_times": {"this_property": ["Our DFT code, r²SCAN single point with density of states (8 atoms, 7×7×7 k-mesh, 13×13×13 k-mesh for the density of states): 25 s on 4 vCPUs (Intel Xeon)."]}}